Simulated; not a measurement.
{"formula": "ZrRhBi", "space_group": "F-43m", "property": "Seebeck coefficient against doping and temperature", "of": {"carriers": "holes"}, "method": {"name": "Boltzmann equation at a constant relaxation time, on HSE06's bands with spin–orbit coupling, as our own script fitted them to its levels and r²SCAN's", "program": "The DFT code and BoltzTraP2 26.3.1", "known_error": "In our only tests with gaps over 1 eV in r²SCAN, on three oxides and TiCoSb, whose gaps reach 2.2 eV, it fell short of all 14 measured coefficients, typically by a third."}, "notes": ["BoltzTraP2 interpolated the bands from 177 k-points that symmetry leaves distinct, and misses further points near the edges by about 1 meV.", "In an intermetallic compound of a transition metal, HSE06 can make the gap far too wide.", "Each mass is that of one parabolic band with as many holes and the same conductivity or Seebeck coefficient. Those are of the holes alone, and count the undoped crystal's own among them.", "While one sign of carrier conducts, the coefficient depends on how the relaxation time changes with energy, and not on its length. The second set of values has scattering in proportion to the density of states, which in doped crystals missed measurements by more, nearly always falling short, and sometimes had the wrong sign.", "Doping only moves the Fermi level in the static crystal's bands, which is crude at 10²¹ per cm³. Phonon drag and polarons are left out, and whether the crystal can be so doped or so heated isn't calculated."], "caution": "Some of these results are doubtful; see the notes after them.", "values": {"net_doping_per_cm3": [1e+18, 1e+19, 1e+20, 1e+21], "seebeck_coefficient_microvolt_per_K": {"300 K": [493, 298, 128, 36], "600 K": [594, 397, 210, 77], "900 K": [643, 460, 269, 118]}, "seebeck_coefficient_with_scattering_by_density_of_states_microvolt_per_K": {"300 K": [436, 242, 82, 9], "600 K": [530, 333, 150, 23], "900 K": [581, 388, 197, 44]}, "conductivity_over_relaxation_time_1e18_per_ohm_m_s": {"300 K": [0.046, 0.46, 4.4, 36], "600 K": [0.043, 0.43, 4.2, 35], "900 K": [0.04, 0.4, 3.9, 33]}, "undoped_seebeck_coefficient_microvolt_per_K": {"600 K": 326, "900 K": 153}, "undoped_seebeck_coefficient_with_scattering_by_density_of_states_microvolt_per_K": {"600 K": 890, "900 K": 561}, "undoped_conductivity_over_relaxation_time_1e18_per_ohm_m_s": {"600 K": 7.1e-05, "900 K": 0.0073}, "undoped_carriers_of_each_sign_per_cm3": {"600 K": 1100000000000000.0, "900 K": 1.1e+17}, "fermi_level_below_the_valence_band_top_eV": {"300 K": [-0.08, -0.02, 0.07, 0.29], "600 K": [-0.22, -0.1, 0.03, 0.28], "900 K": [-0.39, -0.21, -0.02, 0.25]}, "conductivity_mass_in_electron_masses": {"300 K": [0.61, 0.62, 0.64, 0.77], "600 K": [0.66, 0.66, 0.68, 0.8], "900 K": [0.71, 0.71, 0.73, 0.85]}, "seebeck_mass_in_electron_masses": {"300 K": [0.99, 1.0, 1.1, 1.2], "600 K": [1.1, 1.1, 1.1, 1.3], "900 K": [1.2, 1.2, 1.2, 1.5]}, "highest_power_factor_over_relaxation_time_1e10_W_per_m_K2_s": {"300 K": 7.2, "600 K": 22, "900 K": 46}, "doping_at_that_power_factor_per_cm3": {"300 K": 1e+20, "600 K": 4e+20, "900 K": 1e+21}, "seebeck_coefficient_at_that_power_factor_microvolt_per_K": {"300 K": 111, "600 K": 121, "900 K": 118}, "gap_of_these_bands_eV": 1.25}, "structure": {"cell": {"a": 6.406}, "sites": [["Zr", "4a", 0, 0, 0], ["Rh", "4c", 0.25, 0.25, 0.25], ["Bi", "4b", 0.5, 0.5, 0.5]], "relaxed_in": "r²SCAN", "starting_structure": "a calculated one, made by putting other elements into a structure from the Materials Project or the Crystallography Open Database and relaxing it with the learned potential PET-OMat"}, "ground_state": {"method": "r²SCAN", "program": "dft", "energy_above_hull_meV_per_atom": 0, "magnetic_order": "none"}, "notes_on_the_results": {"notes": ["The bands are r²SCAN's, corrected by a fit to HSE06's own levels at 58 k-points. Near the edges the fit misses a point that is left out of it by about 4 meV, on average.", "The bands have a gap of 1.25 eV, against a gap of 1.07 eV in r²SCAN with spin–orbit coupling.", "Within 0.3 eV of their top, the valence bands have maxima at Γ (one valley, shared by 2 bands).", "The undoped crystal's own electrons and holes change the coefficient by 10 μV/K or more up to 10¹⁸ per cm³ at 900 K, and the second set's often at heavier doping and lower temperature too. Those values hang on the gap, and on giving electrons and holes the same relaxation time.", "The undoped values hang on the gap, and the coefficient above all on the assumption that electrons and holes have the same relaxation time. At 600 K they hold only for a perfect crystal, since a real one's defects can outnumber so few carriers. At 600 K the coefficient can be tens of μV/K off, since the sums count no state over 18 kT from the Fermi level. At 300 K the gap is too wide for the sums to give them.", "The highest power factor is sought among the dopings of 10¹⁷ to 10²¹ per cm³ that give the coefficient the carriers' own sign, and leave the Fermi level within 0.5 eV of the gap. At 900 K it is still rising at one of those limits.", "The remaining notes are on the crystal's structure and ground state.", "Spin–orbit coupling narrows the gap in r²SCAN little, if at all. In our tests on such compounds of Pb, Bi or Po, that gap was typically 20 to 30% narrower than HSE06's, which may itself be too wide."]}, "run_times": {"this_property": ["r²SCAN+SOC single point with band energies, 6 runs (3 atoms, 5×5×5 k-mesh): from 7 s (bands at 5 k-points) to 24 s (bands at 57 k-points) on 4 vCPUs, summing to 73 s.", "Gaussian-process model of a hybrid's correction to the bands, 3 runs: 2 s each on 4 vCPUs (AMD EPYC), summing to 6 s.", "HSE06+SOC single point with band energies, 2 runs (3 atoms, 5×5×5 k-mesh, light settings): 42 s (bands at 28 k-points) and 46 s (bands at 20 k-points) on 16 vCPUs (AMD EPYC).", "BoltzTraP2, band interpolation and Boltzmann transport (3 atoms, 12 bands, 177 irreducible k-points): 21 s on 4 vCPUs (AMD EPYC).", "BoltzTraP2, band interpolation and search for valleys (3 atoms, 12 bands, 177 irreducible k-points): 13 s on 4 vCPUs (AMD EPYC).", "Together these used 31 vCPU-minutes."]}}